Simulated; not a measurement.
{"formula": "CsRbBe2Br6", "space_group": "C2/c", "property": "refractive index and optical absorption", "method": {"name": "r²SCAN+rVV10 by independent particles, moved to HSE06's gap, without excitons, local fields, phonons or spin–orbit coupling", "program": "dft", "known_error": "In our tests on 54 crystals with direct gaps over 1.2 eV, it missed the refractive index measured below the gap by 3% on average, while Abbe numbers were about a quarter too high, and absorption near the edge was often only half the measured."}, "notes": ["The onsets rest on HSE06's gap, which is too narrow in such halides, and leave out excitons, which lower a real edge and so take back part of that error. In our tests on five, that gap lay from 1.5 eV under the measured edge of absorption to 0.3 above it.", "The remaining notes are on the crystal's structure and ground state.", "The gap of a halide in r²SCAN+rVV10 is typically 25 to 35% too narrow, by our tests."], "values": {"refractive_index_at_long_wavelengths": 1.63, "electronic_permittivity": 2.65, "refractive_index_at_589_nm": 1.65, "refractive_index_at_589_nm_by_polarisation": {"at 33° from a": 1.6, "along b": 1.67, "at 56° from c": 1.68}, "birefringence_at_long_wavelengths": 0.072, "birefringence_at_589_nm": 0.078, "abbe_number": 40, "onset_of_direct_absorption_at_1_per_μm_eV": 6.05, "onset_above_band_gap_eV": 0.39, "onset_of_direct_absorption_at_10_per_μm_eV": 6.66, "direct_absorption_at_589_nm_per_μm": 0, "efficiency_of_an_ideal_solar_cell_0.5_μm_thick_by_direct_absorption_percent": 0.0}, "structure": {"cell": {"a": 12.604, "b": 12.805, "c": 9.969, "beta": 113.35}, "sites": [["Cs", "4e", 0, 0.1434, 0.25], ["Rb", "4e", 0, 0.6061, 0.25], ["Be", "8f", 0.2462, 0.1081, 0.6838], ["Br", "8f", 0.0993, 0.3914, 0.133], ["Br", "8f", 0.1597, 0.2487, 0.6175], ["Br", "8f", 0.1859, 0.0279, 0.0642]], "relaxed_in": "r²SCAN+rVV10", "starting_structure": "a calculated one from the Alexandria database"}, "ground_state": {"method": "r²SCAN+rVV10", "program": "dft", "energy_above_hull_meV_per_atom": 71, "magnetic_order": "none"}, "notes_on_the_results": {"notes": ["Every transition is moved up by 0.68 eV, which makes the least direct gap 5.71 eV, as in HSE06. The band gap in HSE06 is 5.67 eV, and without phonons nothing is absorbed between the two.", "The transition across r²SCAN+rVV10's least direct gap, at Γ, is forbidden or nearly so: its Kane energy 2|p|²/m is under 0.01 eV. The first transition at that point whose mean Kane energy is 1 eV or more lies 0.22 eV higher.", "Direct absorption that is under 1 per μm, but can still matter in a thick piece, begins at the least direct gap of 5.71 eV.", "Some polarisation reaches 1 per μm at 5.96 eV, and at 6.41 eV all of them do, a spread of 0.45 eV. The first polarisation lies at 49° from a and the last at 31° from a, 80° apart.", "Up to 13 eV, the mean ε₂, smoothed by 0.1 eV, has a peak of 3.9 at 9.7 eV."]}, "run_times": {"this_property": ["HSE06 single point with band energies (20 atoms, 9 k-points, bands at 6 k-points): 30 s on 16 vCPUs (Intel Xeon).", "r²SCAN+rVV10 single point with independent-particle optics (20 atoms, 32 k-points, 189 bands, k·p interpolation between the k-points): 61 s on 16 vCPUs (Intel Xeon).", "r²SCAN+rVV10 single point with independent-particle optics (20 atoms, 32 k-points, 1 k-point for the optics, 66 empty bands): 26 s on 16 vCPUs (Intel Xeon).", "Together these used 31 vCPU-minutes."]}}